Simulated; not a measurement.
{"formula": "GeSb2Te4", "space_group": "Pbam", "property": "lattice thermal conductivity", "of": {"temperature_K": 600}, "method": {"name": "the phonons' Boltzmann equation by relaxation times, with three-phonon and isotope scattering, and wave-like tunnelling between branches, on forces from r²SCAN+rVV10", "program": "The DFT code and phono3py 4.13, with our own scripts for the force constants", "known_error": "In our tests near 300 K, some in PBEsol, crystals that were too anharmonic for this method or had imaginary modes came out at 0.3 to 4 times the measured value."}, "notes": ["The crystal is taken as perfectly ordered, and any mixing of its elements on one kind of site, as in a solid solution, would usually lower the conductivity, and greatly if their masses differ widely.", "An element's sites are numbered in the order in which the structure lists them.", "Wavevectors q are in the reciprocal axes of the conventional cell.", "The values leave out spin–orbit coupling.", "The remaining notes are on the crystal's structure and ground state.", "Without spin–orbit coupling, a narrow gap in r²SCAN+rVV10 of a compound of Sb, Te, Hg or Tl can be too wide as well as too narrow."], "caution": "Some of these results are doubtful; see the notes after them.", "values": {"conductivity_W_per_m_K": null}, "structure": {"cell": {"a": 8.022, "b": 14.026, "c": 4.152}, "sites": [["Ge", "2a", 0, 0, 0], ["Sb", "4h", 0.1686, 0.3593, 0.5], ["Te", "4g", 0.1021, 0.8003, 0], ["Te", "4h", 0.2444, 0.0512, 0.5]], "relaxed_in": "r²SCAN+rVV10", "starting_structure": "a calculated one from the Alexandria database"}, "ground_state": {"method": "r²SCAN+rVV10", "program": "dft", "energy_above_hull_meV_per_atom": 83, "magnetic_order": "none"}, "notes_on_the_results": {"notes": ["The conductivity isn't settled, since the fitted force constants give imaginary phonons, among them a long sound wave of 0.9i cm⁻¹ at q = (0, 0, 1/15) (in the Brillouin zone of Pbam), moving the atoms mostly along a, with 63% of its kinetic energy on Te (34% on Te2 and 28% on Te1) and 29% on Sb, which may be the fit's error or a real instability.", "With the imaginary modes simply left out, phono3py gives 0.43 W/(m K) at 600 K, as a mean over directions, with principal values from 0.23 to 0.82. That is by relaxation times and tunnelling, and without four-phonon scattering. It may be far off, and counts as no value. In our test in DFT, five real crystals with modes of up to 110i cm⁻¹ came out at 0.3 to 1.9 times their measured conductivities.", "A separate calculation of its harmonic spectrum, by frozen waves, found no imaginary mode at its own wavevectors.", "The remaining notes are on the crystal's structure and ground state.", "Another structure of this formula, one from Alexandria in space group R-3m, whose strongest bonds, judged by their lengths, form layers, lies 75 meV per atom below the crystal."]}, "run_times": {"this_property": ["Drawing of randomly displaced supercells: 1 s on 4 vCPUs (AMD EPYC).", "r²SCAN+rVV10 single point, 104 runs: from 18 s (42 atoms, 12 k-points) to 84 s (70 atoms, 30 k-points) on 16 vCPUs, summing to 79 min.", "phono3py, harmonic phonons, after a fit of force constants to given forces (14 atoms, 525 q-points): 47 s on 16 vCPUs (AMD EPYC).", "phono3py, phonon Boltzmann transport by relaxation times with three-phonon scattering, after a fit of force constants to given forces (14 atoms, 525 q-points): 2.3 min on 16 vCPUs (Intel Xeon).", "Together these used 22 vCPU-hours."]}}